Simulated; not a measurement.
{"formula": "Ca2ScZrSb4", "space_group": "P2/m", "property": "relaxed structure and formation energy", "method": {"name": "r²SCAN+rVV10", "program": "dft"}, "notes": ["A learned potential took the relaxation's first steps, and DFT finished it. No distortion of lower symmetry was looked for, except any that an order of spins or orbitals brings, so the crystal may be unstable against one.", "The values with spin–orbit coupling rest on a further run, with no atom moved. All the others leave it out.", "The hull is built from a list of measured and predicted phases of these elements, in the same method. Most of those were relaxed by a learned potential and then loosely by DFT, which in a few left the potential's cell as it was.", "In our tests the cohesive energies of 22 transition metals missed by 0.4 eV per atom on average, and a compound carries its elements' errors in proportion.", "The states at the Fermi level are averaged over about 0.1 eV.", "A label such as Ca1 counts that element's sites, in the structure's order.", "Our list of phases has no other structure of this formula, so none was compared."], "values": {"formation_energy_eV_per_atom": -1.028, "energy_above_hull_meV_per_atom": 25, "cohesive_energy_eV_per_atom": 4.25, "band_gap_eV": 0.0, "states_at_fermi_level_per_eV_per_atom": 0.27, "unenhanced_sommerfeld_coefficient_mJ_per_K2_per_mol_of_atoms": 0.64, "density_g_per_cm3": 5.19, "volume_Å3_per_atom": 28.14, "magnetic_order": "none", "formation_energy_with_spin_orbit_eV_per_atom": -1.034, "band_gap_with_spin_orbit_eV": 0.0, "states_at_fermi_level_with_spin_orbit_per_eV_per_atom": 0.27, "dimensions_of_bonding": 3, "is_polar": false, "nearest_neighbours_Å": {"Zr–Sb": 2.93, "Sc–Sb": 2.94, "Ca–Sb": 3.15}, "neighbours": {"Ca1": "6 Sb (4 at 3.15 and 2 at 3.16 Å) [octahedron, angles 84 to 96°]", "Ca2": "6 Sb at 3.15 Å [octahedron, angles 84 to 96°]", "Sc": "6 Sb at 2.94 Å [octahedron]", "Zr": "6 Sb (2 at 2.93 and 4 at 2.94 Å) [octahedron]", "Sb1": "1 Zr at 2.93 Å, 2 Sc at 2.94 Å and 3 Ca (2 at 3.15 and 1 at 3.16 Å)", "Sb2": "2 Zr at 2.94 Å, 1 Sc at 2.94 Å and 3 Ca at 3.15 Å"}, "lowest_mixture_of_other_formulas": [{"formula": "CaZrSb2", "space_group": "R-3m", "share_of_atoms": 0.375, "formation_energy_eV_per_atom": -0.996, "structure_is_from": "Alexandria"}, {"formula": "Ca5Sb4", "space_group": "Cmce", "share_of_atoms": 0.281, "formation_energy_eV_per_atom": -1.19, "structure_is_by_analogy": true}, {"formula": "ScSb", "space_group": "Fm-3m", "share_of_atoms": 0.25, "formation_energy_eV_per_atom": -1.13, "structure_is_from": "the Materials Project"}, {"formula": "ZrSb2", "space_group": "Pnnm", "share_of_atoms": 0.094, "formation_energy_eV_per_atom": -0.661, "structure_is_from": "the Materials Project"}], "energy_above_that_mixture_meV_per_atom": 25}, "structure": {"cell": {"a": 7.326, "b": 4.226, "c": 7.668, "beta": 108.51}, "sites": [["Ca", "1a", 0, 0, 0], ["Ca", "1e", 0.5, 0.5, 0], ["Sc", "1f", 0, 0.5, 0.5], ["Zr", "1g", 0.5, 0, 0.5], ["Sb", "2m", 0.2429, 0, 0.7254], ["Sb", "2n", 0.2588, 0.5, 0.2743]], "relaxed_in": "r²SCAN+rVV10", "before_relaxation": {"source": "a calculated one from the Alexandria database", "space_group": "P2/m", "cell": {"a": 7.343, "b": 4.227, "c": 7.776, "beta": 108.21}, "sites": [["Ca", "1a", 0, 0, 0], ["Ca", "1e", 0.5, 0.5, 0], ["Sc", "1f", 0, 0.5, 0.5], ["Zr", "1g", 0.5, 0, 0.5], ["Sb", "2m", 0.2428, 0, 0.7252], ["Sb", "2n", 0.2592, 0.5, 0.2745]]}}, "notes_on_the_results": {"notes": ["The formation energy is relative to fcc Ca, hcp Sc (ferromagnetic in r²SCAN+rVV10, unlike the real metal; the moments lower that metal by about 40 meV per Sc atom), ω-Zr (lower in r²SCAN+rVV10 than its usual form) and rhombohedral Sb.", "No moments survive from a start with parallel spins."], "on_the_method": {"known_error": "On compounds with a large volume per atom in our tests, it missed measured formation enthalpies by 0.06 eV per atom and volumes by 1.7% on average. Its competing phases and elements may have used any of our builds. Put on one zero, their energies agreed within 0.13 meV per atom in nine of ten, but about one magnetic run in fifty ended in another state."}}, "run_times": {"relaxation_and_ground_state": ["The learned potential PET-MAD, first guess at the structure, which DFT may not use (8 atoms): 10 s on 4 vCPUs (AMD EPYC).", "r²SCAN+rVV10 single point, 2 runs (8 atoms): 11 s (144 k-points, light settings) and 15 s (48 k-points, spin-polarised) on 4 vCPUs (AMD EPYC).", "r²SCAN+rVV10 single point, 2 runs (8 atoms): 9 s (144 k-points, spin-polarised, light settings) and 11 s (384 k-points) on 16 vCPUs (AMD EPYC).", "r²SCAN+rVV10 relaxation (8 atoms, 168 k-points, 4 steps): 9 s on 16 vCPUs (AMD EPYC).", "r²SCAN+rVV10 single point with band energies (8 atoms, 200 k-points, bands at 295 k-points): 14 s on 16 vCPUs (AMD EPYC).", "r²SCAN+rVV10 single point with density of states (8 atoms, 80 k-points, 640-point k-mesh for the density of states): 8 s on 16 vCPUs (AMD EPYC).", "r²SCAN+rVV10+SOC single point with density of states (8 atoms, 80 k-points, 640-point k-mesh for the density of states): 39 s on 16 vCPUs (AMD EPYC).", "Together these used 26 vCPU-minutes."]}}